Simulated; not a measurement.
{"formula": "Mg2ZnF6", "space_group": "Pnnm", "property": "lattice thermal conductivity", "of": {"temperature_K": 600}, "method": {"name": "the phonons' Boltzmann equation with three-phonon, four-phonon and isotope scattering, and wave-like tunnelling between branches, on forces from r²SCAN", "program": "The DFT code, phono3py 4.13 and FourPhonon 1.3, with our own scripts for the force constants", "known_error": "In our test of r²SCAN near 300 K on 7 crystals with such strongly damped phonons, it was typically a factor of 1.4 from the measured value, and mostly too low."}, "notes": ["The crystal is taken as perfectly ordered, and any mixing of its elements on one kind of site, as in a solid solution, would usually lower the conductivity, and greatly if their masses differ widely.", "The conductivity is a mean over directions, for the perfect lattice as it is at 0 K, whether or not that survives to this temperature.", "The force constants were fitted to the forces in 78 randomly displaced supercells, with Born charges found by perturbation theory with r²SCAN.", "The strongest bonds set the cubic forces' share, which says little of a loosely held atom.", "The carriers' medians are weighted by the heat that each mode carries, and that of the free path needn't be the product of the other two. These medians follow whichever modes still carry the heat, so more scattering can raise them.", "Branches are counted from the lowest at each wavevector.", "The phonons' mesh has 405 wavevectors, and a listed mode's share of the heat is that of all its equivalent wavevectors together. The modes nearest Γ also stand for the longer waves that the mesh misses, so their shares, and those of the lowest frequencies, depend on the mesh.", "Tunnelling between branches is in the conductivity, and is left out of the shares of the heat and of the medians.", "An element's sites are numbered in the order in which the structure lists them.", "Wavevectors q are in the reciprocal axes of the conventional cell.", "The remaining notes are on the crystal's structure and ground state.", "The gap of a halide in r²SCAN is typically 25 to 35% too narrow, by our tests."], "caution": "Some of these results are doubtful; see the notes after them.", "structure": {"cell": {"a": 4.604, "b": 5.205, "c": 8.642}, "sites": [["Mg", "4e", 0, 0, 0.1838], ["Zn", "2c", 0, 0.5, 0], ["F", "4g", 0.2016, 0.1639, 0], ["F", "8h", 0.2352, 0.6731, 0.1721]], "relaxed_in": "r²SCAN", "starting_structure": "a calculated one from the Alexandria database"}, "values": {"conductivity_W_per_m_K": 3.5, "conductivity_by_axis_W_per_m_K": {"a": 2.5, "b": 4.2, "c": 3.8}, "isotopically_pure_conductivity_W_per_m_K": 3.5, "conductivity_in_100_nm_grains_W_per_m_K": 3.0, "conductivity_by_axis_within_one_100_nm_grain_W_per_m_K": {"a": 2.1, "b": 3.7, "c": 3.3}, "frequency_below_which_heat_is_carried_in_100_nm_grains_cm-1": {"50%": 80, "90%": 255}, "percent_of_heat_by_the_lowest_three_branches_in_100_nm_grains": 58, "lattice_thermal_diffusivity_mm2_per_s": 1.0, "isochoric_heat_capacity_MJ_per_m3_K": 3.42, "heat_carriers": {"median_free_path_nm": 11, "median_speed_km_per_s": 2.8, "median_lifetime_ps": 3.4, "percent_of_heat_capacity_that_carries_half_the_heat": 1.1}, "frequency_below_which_heat_is_carried_cm-1": {"50%": 70, "90%": 236}, "percent_of_heat_by_frequency_cm-1": {"0 to 50": 31, "50 to 100": 36, "100 to 150": 14, "150 to 200": 5, "200 to 250": 5, "250 to 300": 3, "300 to 350": 2, "over 350": 4}, "percent_of_heat_by_branch": {"1": 22, "2": 20, "3": 22, "4": 7, "5": 5, "6": 3, "7 to 54": 21}, "modes_that_carry_the_most_heat": [{"branch": 3, "at": "q = (0, 0, 1/5)", "equivalent_wavevectors": 2, "frequency_cm-1": 48, "speed_km_per_s": 6.2, "lifetime_ps": 11, "percent_of_heat": 2.8}, {"branch": 3, "at": "q = (1/9, 0, 0)", "equivalent_wavevectors": 2, "frequency_cm-1": 35, "speed_km_per_s": 4.1, "lifetime_ps": 20, "percent_of_heat": 2.5}, {"branch": 3, "at": "q = (0, 1/9, 0)", "equivalent_wavevectors": 2, "frequency_cm-1": 48, "speed_km_per_s": 6.7, "lifetime_ps": 9.1, "percent_of_heat": 2.5}, {"branch": 1, "at": "q = (1/9, 0, 1/5)", "equivalent_wavevectors": 4, "frequency_cm-1": 26, "speed_km_per_s": 2.4, "lifetime_ps": 32, "percent_of_heat": 2.2}, {"branch": 3, "at": "q = (0, 1/9, 1/5)", "equivalent_wavevectors": 4, "frequency_cm-1": 67, "speed_km_per_s": 6.2, "lifetime_ps": 4.8, "percent_of_heat": 2.1}, {"branch": 1, "at": "q = (1/9, 1/9, 1/5)", "equivalent_wavevectors": 8, "frequency_cm-1": 35, "speed_km_per_s": 2.7, "lifetime_ps": 14, "percent_of_heat": 2.0}, {"branch": 3, "at": "q = (1/9, 1/9, 1/5)", "equivalent_wavevectors": 8, "frequency_cm-1": 76, "speed_km_per_s": 5.3, "lifetime_ps": 3.5, "percent_of_heat": 2.0}, {"branch": 3, "at": "q = (1/9, 0, 1/5)", "equivalent_wavevectors": 4, "frequency_cm-1": 62, "speed_km_per_s": 5.5, "lifetime_ps": 5.2, "percent_of_heat": 1.9}], "heat_capacity_weighted_anharmonic_linewidth_percent_of_frequency": 4.9, "cubic_forces_at_classical_thermal_displacements_percent_of_harmonic": 29, "four_phonon_percent_of_heat_carrying_phonons_scattering": 12, "tunnelling_percent_of_conductivity": 23}, "ground_state": {"method": "r²SCAN", "program": "dft", "energy_above_hull_meV_per_atom": 45, "magnetic_order": "none"}, "notes_on_the_results": {"notes": ["The conductivity would be 11% higher without four-phonon scattering, and unchanged in the relaxation-time approximation.", "Our own correction for the longest sound waves, which phono3py's mesh samples poorly, gives 10% of the conductivity.", "The grains' walls are taken to scatter every phonon. The conductivity in grains includes 0.81 W/(m K) of tunnelling, which was calculated again with the walls' scattering added to the modes' widths. The values by axis within one grain include tunnelling.", "Tunnelling isn't calculated again for the mean values without four-phonon scattering and with one isotope of each element, but is held at 0.81 W/(m K).", "By the fitted force constants, the lowest optical mode at Γ is 90 cm⁻¹, moving the atoms mostly along a, with 73% of its kinetic energy on F (65% on F2) and 27% on Mg; and the lowest mode of the waves that double the cell, at q = (0, 0, 1/2), is 55 cm⁻¹, moving the atoms mostly along a, with 47% of its kinetic energy on F (36% on F2 and 11% on F1), 33% on Zn and 20% on Mg. A mode can be low because its atoms are heavy, so these shares needn't show which atom is held most loosely.", "At 600 K its phonons are strongly damped. Heat then also shifts their frequencies, which is left out, and can change the value by a third or more.", "A separate calculation of its harmonic spectrum, by frozen waves, found no imaginary mode at its own wavevectors."]}, "run_times": {"this_property": ["Drawing of randomly displaced supercells: 2 s on 4 vCPUs (AMD EPYC).", "r²SCAN single point, 22 runs: from 15 s (54 atoms, 2×2×2 k-mesh) to 21 s (72 atoms, 4 k-points) on 4 vCPUs (AMD EPYC), summing to 6.6 min.", "r²SCAN single point, 60 runs: from 6 s (72 atoms, 6 k-points) to 19 s (90 atoms, 2×2×2 k-mesh) on 16 vCPUs, summing to 12 min.", "r²SCAN DFPT permittivity and Born charges with their ground state (18 atoms, 48 k-points, further k-points of its own for the field's response): 12 s on 16 vCPUs (AMD EPYC).", "phono3py and FourPhonon, phonon Boltzmann transport with three-phonon scattering and randomly sampled four-phonon processes, after a fit of force constants to given forces (18 atoms, 405 three-phonon q-points): 3.5 min on 16 vCPUs (AMD EPYC).", "Together these used 4.7 vCPU-hours."]}}